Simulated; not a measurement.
{"formula": "BaWO4", "space_group": "I4_1/a", "property": "the optical frequencies, with the atoms that move in each", "method": {"name": "lattice dynamics at Γ, starting from the crystal as relaxed in optB88-vdW", "program": "VASP 6.6.1", "run_in": "optB88-vdW", "as_run": ["VASP calculated the vibrations at Γ from displacements in optB88-vdW, for the relaxed crystal."], "in_general": "The harmonic frequencies at the zone centre of the primitive cell are calculated in the ground state's own method and magnetic order, for a metal or an insulator. They leave out the longitudinal shift, anharmonicity and the rest of the zone, so they can't show that a crystal is stable. Against 15 or more crystals' measurements, r²SCAN's and HSE06's highest frequency was typically 2 or 3% off, more if soft. Our DFT code gives the force constants, or VASP the forces on displaced atoms, from which our own scripts take them. The scripts impose the crystal's symmetry and the acoustic sum rule, and find the modes."}, "notes": ["VASP calculated the vibrations at Γ from displacements in optB88-vdW, for the relaxed crystal."], "values": {"lowest_optical_vibration_at_Γ_in_cm⁻¹": 63, "highest_vibration_at_Γ_without_the_longitudinal_shift_in_cm⁻¹": 908}, "structure": {"origin_choice": 2, "cell": {"a": 5.644, "c": 12.718}, "sites": [["Ba", "4a", 0, 0.25, 0.125], ["W", "4b", 0, 0.25, 0.625], ["O", "16f", 0.1264, 0.0176, 0.704]], "relaxed_in": "optB88-vdW", "starting_structure": "a calculated one from the Materials Project"}, "notes_on_the_results": {"notes": ["Optical vibrations at Γ in cm⁻¹, each with the element that has the largest share of its kinetic energy: 63 (73% W), 76 (×2, 41% W), 100 (×2, 55% O), 102 (×2, 55% Ba), 115 (63% Ba), 132 (87% Ba), 135 (×2, 52% O), 155 (100% O), 193 (×2, 87% O), 203 (100% O), 257 (90% O), 292 (×2, 89% O), 320 (99% O), 321 (100% O), 335 (96% O), 341 (×2, 93% O), 368 (98% O), 376 (100% O), 783 (×2, 88% O), 789 (89% O), 793 (×2, 88% O), 814 (88% O), 908 (100% O), 908 (100% O). In a polar crystal these are the transverse frequencies.", "Each element's frequency in cm⁻¹, if one of its atoms moved in every primitive cell, all in step, with the other atoms held, as a root mean square over sites and directions: Ba 103, W 298 and O 506. The root mean square of all the frequencies at Γ, with the three acoustic ones as zero, is 433 cm⁻¹."]}, "run_times": {"this_calculation": ["VASP, optB88-vdW forces in one displaced cell for Γ phonons, 10 runs (12 atoms, 4×4×4 k-mesh): 2.3 to 6.1 min each on 16 vCPUs, summing to 40 min."]}}